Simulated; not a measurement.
{"formula": "SrZn3In", "space_group": "I4mm", "property": "Bader charges", "method": {"name": "r²SCAN, with Bader's analysis of the density", "program": "our DFT code", "known_error": "In our tests on over 100 crystals, our DFT code's and VASP's mean charges of an element differed by 0.01 e in the median, and by about 0.3 e at most, in perchlorates, where our DFT code's match a calculation with all the electrons."}, "notes": ["Sites are numbered by element in the order of the structure's list, and are given only where an element's atoms differ by 0.05 e or more.", "A Bader charge is not an oxidation state: in a salt it's usually smaller, and in an alloy it also counts how the atoms share the space.", "Our own script averages the atoms' charges, and gives any maximum of the density on a bond between two like atoms of a non-metal or metalloid to those atoms.", "Electrons between the atoms, as in an electride, count as an atom's unless the density has a maximum there."], "values": {"mean_charges_e": {"Sr": 1.38, "Zn": -0.3, "In": -0.48}, "charges_of_unlike_sites_e": {"Zn1": -0.4, "Zn2": -0.25}, "mean_basin_volumes_Å3": {"Sr": 20.1, "Zn": 20.5, "In": 28.7}}, "structure": {"cell": {"a": 4.479, "c": 10.985}, "sites": [["Sr", "2a", 0, 0, 0], ["Zn", "2a", 0, 0, 0.3761], ["Zn", "4b", 0, 0.5, 0.2649], ["In", "2a", 0, 0, 0.624]], "relaxed_in": "r²SCAN", "starting_structure": "a calculated one from the Alexandria database"}, "ground_state": {"method": "r²SCAN", "program": "our DFT code", "energy_above_hull_meV_per_atom": 71, "magnetic_order": "none"}, "notes_on_the_results": {"notes": ["The remaining notes are on the crystal's structure and ground state.", "The crystal's relaxation began in space group Fmm2 with 5 atoms in the primitive cell, and ended within 0.03 Å of the higher symmetry of space group I4mm."]}, "run_times": {"this_property": ["Our DFT code, r²SCAN single point with Bader charges (5 atoms, 864 k-points): 26 s on 4 vCPUs (AMD EPYC)."]}}